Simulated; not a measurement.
{"formula": "Cs3Sr2NpSe6", "space_group": "C2/m", "property": "orbital make-up of the electronic states", "method": {"name": "r²SCAN+rVV10, with Löwdin's projections of the states", "program": "our DFT code", "known_error": "In our tests on 61 crystals, our DFT code and VASP agreed within 0.05 eV on a centre and 1 point on a share nine times in ten, but another choice of orbitals often changes a share by 10 to 60% of itself, and typically moves a centre by 0.1 eV, or by 0.3 for an early metal's d and 0.7 for a metal's p."}, "notes": ["Our DFT code projects the states on free atoms' orbitals, made orthogonal by Löwdin's method, and our own script averages over energy, so counts and shares are approximate.", "A shell's centre is the mean energy of the middle 80% of its filled states, over all its element's atoms, and its marks are the means around their 10% and 90% points. Its count includes its share of the bonds, so a formally empty shell has one too.", "Energies are from the valence-band top, and states are counted down to −12 eV, or −17 for Cs 5p, Np 6d and Se 4p. A shell may have gaps between its marks, so its centre is a mean and needn't be a level. Weight in a distant band can pull a mark far out, and the centre too.", "In reality the 5f states of Np are much changed by spin–orbit coupling and by correlation, which are left out, so their figures are only a rough guide.", "The shares of the highest filled and the lowest empty state are means over any states that are degenerate with them. Those within 0.3 eV can differ, since a flatter band nearby can outweigh that state.", "The rest of the states lies in shells that aren't named, such as most elements' outer s, or in no orbital, as between the atoms. Most metals' empty p shells aren't projected on, so their neighbours' counts and shares take in part of that weight.", "The empty d shell of Sr is projected on for the shares, and not for the counts.", "The empty d shell of Cs isn't projected on, so the other atoms' shares take in part of that weight.", "The d shells of Sr and Np are wide enough to take in part of the neighbours' states, so their weight in the filled states can be too high.", "These states are calculated without spin–orbit coupling, which would split Cs 5p and Se 4p.", "The remaining notes are on the crystal's structure and ground state.", "A partly filled 5f shell has several states in r²SCAN, and a calculation can end in one that is up to 0.1 eV per atom above the lowest, with another gap and another ranking of the magnetic orders.", "The ground state's moments on neptunium are the spins alone, without the orbital moments that spin–orbit coupling brings. The real moments on neptunium, and their order, may be quite different, or they may vanish.", "r²SCAN puts the filled 5f levels of neptunium too high and the empty ones too low, so the real gap may be much wider than r²SCAN's.", "With spin–orbit coupling a gap in r²SCAN+rVV10 is usually too narrow, so it needn't be nearer the real one than the gap without.", "r²SCAN+rVV10 can choose the wrong magnetic order, or give one to a crystal that really has none."], "caution": "The crystal's structure or ground state is in some doubt; see the notes after the results.", "values": {"filled_shells": {"Cs 5p": {"electrons_per_atom": 6.0, "centre_eV": -8.16, "lower_mark_eV": -8.5, "upper_mark_eV": -8.0}, "Np 6d": {"electrons_per_atom": 2.5, "centre_eV": null, "lower_mark_eV": null, "upper_mark_eV": -1.5}, "Np 5f": {"electrons_per_atom": 3.9, "centre_eV": -0.87, "lower_mark_eV": -1.4, "upper_mark_eV": -0.1}, "Se 4p": {"electrons_per_atom": 5.0, "centre_eV": -1.27, "lower_mark_eV": -2.3, "upper_mark_eV": -0.5}}, "shares_within_0.3_eV_of_the_valence_band_top_percent": {"Se 4p": 49, "Np 5f": 47, "Sr 4d": 1, "the rest": 3}, "shares_within_0.3_eV_of_the_conduction_band_bottom_percent": {"Np 5f": 50, "Se 4p": 41, "Sr 4d": 4, "the rest": 5}, "shares_of_the_highest_filled_state_percent": {"Np 5f": 50, "Se 4p": 46, "Sr 4d": 2, "the rest": 2}, "shares_of_the_lowest_empty_state_percent": {"Np 5f": 58, "Se 4p": 31, "Sr 4d": 5, "the rest": 7}}, "structure": {"cell": {"a": 7.628, "b": 13.169, "c": 8.674, "beta": 106.89}, "sites": [["Cs", "2a", 0, 0, 0], ["Cs", "4g", 0, 0.3231, 0], ["Sr", "4h", 0, 0.1655, 0.5], ["Np", "2d", 0, 0.5, 0.5], ["Se", "4i", 0.2663, 0, 0.6964], ["Se", "8j", 0.2137, 0.3496, 0.6907]], "relaxed_in": "r²SCAN+rVV10", "starting_structure": "a calculated one from the Alexandria database"}, "ground_state": {"method": "r²SCAN+rVV10", "program": "our DFT code", "energy_above_hull_meV_per_atom": 37, "magnetic_order": "antiferromagnetic"}, "notes_on_the_results": {"notes": ["Part of Np 6d lies far down, among the s bands, which pull its lower mark down to −11.5 eV, and can pull its centre too, which comes out at −3.33 eV, so neither is given as a value.", "The highest energy at which Cs 5p holds most of the states is −7.87 eV, and the next band begins 5.15 eV above that.", "The remaining notes are on the crystal's structure and ground state.", "The ground state's band edges weren't searched for again with spin–orbit coupling, so its gap with that may be too wide."]}, "run_times": {"this_property": ["Our DFT code, r²SCAN+rVV10 single point with density of states, 2 runs (24 atoms, 36 k-points, 288-point k-mesh for the density of states, spin-polarised): 4.1 min each on 16 vCPUs (AMD EPYC).", "Of these, the runs added for the analysis of the shells (methods run: r²SCAN+rVV10) used 66 vCPU-minutes.", "Of these, the runs added for the analysis of the band edges (methods run: r²SCAN+rVV10) used 66 vCPU-minutes.", "A calculation may also rest on runs that weren't added for it."]}}